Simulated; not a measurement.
{"formula": "Pd2AuTe4", "space_group": "C2/m", "property": "electric field gradients and quadrupole couplings", "method": {"name": "r²SCAN+rVV10", "program": "our DFT code", "known_error": "These runs use's own PAW data, which differ from the ground state's."}, "notes": ["The gradients are for atoms at rest. Vzz is the tensor's principal value of largest size. A coupling is the size of eQVzz/h, for the isotope's tabulated quadrupole moment Q (Stone, IAEA, INDC(NDS)-0833, 2021). A site's number counts its element's sites in the structure's order.", "Spin–orbit coupling is left out, which can move the gradients at and beside Au and Te. In our tests it moved some heavy elements' by next to nothing, and Bi's in Bi₂Se₃ by over half."], "caution": "Some of these results are doubtful; see the notes after them.", "structure": {"cell": {"a": 13.281, "b": 4.237, "c": 7.093, "beta": 121.33}, "sites": [["Pd", "4i", 0.2549, 0, 0.2401], ["Au", "2a", 0, 0, 0], ["Te", "4i", 0.1223, 0, 0.7753], ["Te", "4i", 0.3614, 0, 0.6909]], "relaxed_in": "r²SCAN+rVV10", "starting_structure": "a calculated one from the Alexandria database"}, "values": {"sites": {"Pd": {"Vzz_1e21_V_per_m2": 1.08, "asymmetry": 0.29, "isotope": "105Pd", "quadrupole_coupling_size_MHz": 17.2, "highest_NQR_line_MHz": 5.08}, "Au": {"Vzz_1e21_V_per_m2": 6.1, "asymmetry": 0.75, "Vzz_axis": "along b", "isotope": "197Au", "quadrupole_coupling_size_MHz": 80.6, "highest_NQR_line_MHz": 43.9}, "Te1": {"Vzz_1e21_V_per_m2": 19.8, "asymmetry": 0.57}, "Te2": {"Vzz_1e21_V_per_m2": -17.0, "asymmetry": 0.25}}}, "ground_state": {"method": "r²SCAN+rVV10", "program": "our DFT code", "energy_above_hull_meV_per_atom": 102, "magnetic_order": "none"}, "notes_on_the_results": {"notes": ["By Löwdin's projections in our DFT code, Au's d orbitals hold 9.66 electrons, and dxy + dx²−y² − (dxz + dyz)/2 − dz² is −0.02, with z along the axis of Vzz. These counts move charge from anions to cations, so they compare only between sites with like neighbours, and to about 0.03 electron. A positive imbalance makes Vzz more positive, but uneven p orbitals, which aren't counted, often outweigh it.", "The gradient at Pd is what is left of large parts that cancel. In our repeats of gradients over 0.3 × 10²¹ V/m² that passed our other checks, our DFT code's and VASP's sizes differed by over a quarter at 3 of 36 sites of Pd.", "The gradient at Au is less sure than the known error says. Those of linear gold(I) were 11 to 38% too small, and those of square-planar gold(III) up to 1.9 mm/s off, most of all where the measured one is near zero.", "At Pd, Te1 and Te2, a coarser mesh of k-points may change the gradient by up to a quarter, or by 0.04 × 10²¹ V/m² where it is small."]}, "run_times": {"this_property": ["Our DFT code, r²SCAN+rVV10 single point with electric field gradients (7 atoms, 2,400 k-points): 85 s on 16 vCPUs (Intel Xeon).", "Our DFT code, r²SCAN+rVV10 single point with electric field gradients on a coarser k-mesh as a check (7 atoms, 1,215 k-points): 84 s on 4 vCPUs (Intel Xeon).", "Our DFT code, r²SCAN+rVV10 single point (7 atoms, 560 k-points): 59 s on 16 vCPUs (Intel Xeon).", "Together these used 44 vCPU-minutes."]}}